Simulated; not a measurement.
{"material": "amorphous Hf₆₉Y₁₇Si₉Al₅ oxide", "family": "amorphous high-κ oxides", "design": {"base": "Hf", "second": "Y", "second_percent": 17, "third": "Al", "third_percent": 5, "fourth": "Si", "fourth_percent": 9, "nitrogen": 0}, "nominal_atomic_percent": {"Al": 1.73, "Hf": 23.88, "O": 65.4, "Si": 3.11, "Y": 5.88}, "method": "One cell of this glass, which learned potentials quenched from the melt and DFT then relaxed. One cell's values scatter about the glass's. Springs kept the hot anions from pairing. So fast a quench leaves more disorder than a real glass has, and the composition may really crystallise or unmix. VASP then calculated the cells in r²SCAN+rVV10 at one k-point, without spin. A cell counts as relaxed if no force is over 0.15 eV/Å. A learned potential proposes how the ions follow a strain or a field, and directions in which it slides are pinned. That can leave one cell's modulus a fifth too high. The moduli are Voigt's averages, an upper bound. Neighbours are counted within 1.32 times the cation's usual distance to its three nearest anions, and their means are over the cations. The mean bond length averages each kind of bond's median. The formation energy is from the elements' crystals and molecules, whose runs had their own cutoff and k-meshes, with no correction. The electrons' responses are plain r²SCAN's. The spectrum is of independent electrons on a finer mesh, with the empty bands raised by HSE06's shift. Tauc's line is fitted where α is 30,000 to 200,000 per cm, and no gap is given where it ends well below the cells' lowest transitions. The index is at 633 nm, from ε∞ in a finite field, with that spectrum's dispersion.", "check_against_measurements": {"summary": "Against measurements on dense films and bulk glasses of oxides and oxynitrides, this method's mean error, and its root-mean-square error in a change, were: density 1% low and 5% (45 cases); Young's modulus 18% low and 21% (29 cases); index 1% high and 3% (34 cases); dielectric constant κ 3% low and 37% (76 cases); Tauc gap 13% low and 23% (31 cases, and 1 with no value). Over amorphous materials of all sorts, they were 1% high and 2% for 50 bond lengths, and 1% high and 13% for 53 coordination numbers. No formation energy or thermal conductivity was compared.", "properties": {"density": {"bar": "met", "least_change_taken_as_resolved": "12%"}, "Young's modulus": {"bar": "missed, with an error in a change of 21% (23% among films), against a bar of 11% and 64% for predicting no change", "least_change_taken_as_resolved": "26%"}, "refractive index": {"bar": "missed, with an error in a change of 4.1% among films, against a bar of 3.5% and 19% for predicting no change", "least_change_taken_as_resolved": "7%"}, "dielectric constant κ": {"bar": "missed, with an error in a change of 37% (45% among films), against a bar of 15% and 90% for predicting no change", "least_change_taken_as_resolved": "57%"}, "Tauc gap": {"bar": "missed, with an error in a change of 23%, against a bar of 9% and 39% for predicting no change", "least_change_taken_as_resolved": "26%"}, "mean bond length": {"bar": "missed, with an error in a change of 2.7% among films, against a bar of 2% and 22% for predicting no change", "least_change_taken_as_resolved": "4%"}, "mean coordination number": {"bar": "missed, with an error in a change of 13% (15% among films), against a bar of 10% and 69% for predicting no change", "least_change_taken_as_resolved": "17%"}}}, "atoms_in_the_cell": {"Al": 2, "Hf": 24, "O": 66, "Si": 3, "Y": 6}, "density_g_per_cm3": 7.806, "youngs_modulus_gpa": 155.349, "mean_coordination": 6.2, "mean_bond_length_angstrom": 2.105, "formation_energy_ev_per_atom": -3.669, "static_dielectric_constant": 15.561, "refractive_index": 2.001, "tauc_gap_ev": 5.728, "bulk_modulus_gpa": 122.499, "shear_modulus_gpa": 60.276, "electronic_dielectric_constant": 3.897, "hse06_gap_between_levels_at_gamma_ev": 5.629, "failures": [], "structure_from_the_learned_potential": {"cubic_cell_side_angstrom": 10.914, "positions_angstrom": {"Al": [[3.989, 0.792, 10.4], [5.055, 9.319, 3.401]], "Hf": [[8.901, 5.918, 3.678], [3.158, 6.201, 3.971], [9.802, 10.618, 0.072], [7.349, 8.479, 0.572], [9.562, 6.35, 0.149], [3.557, 1.097, 2.905], [0.973, 4.151, 2.392], [3.583, 5.449, 7.562], [3.967, 10.128, 7.238], [6.93, 5.265, 8.371], [1.311, 0.124, 8.54], [2.036, 2.859, 5.057], [2.62, 5.77, 0.182], [1.184, 7.861, 9.173], [9.518, 3.074, 9.116], [10.717, 5.71, 7.184], [4.863, 8.128, 9.49], [6.944, 0.252, 5.283], [1.896, 2.992, 9.58], [10.585, 0.798, 3.671], [5.495, 3.405, 0.09], [6.283, 0.497, 1.569], [5.866, 7.365, 5.642], [8.795, 3.212, 1.506]], "O": [[8.727, 1.705, 7.574], [8.153, 10.144, 6.703], [4.149, 0.176, 1.157], [3.31, 9.839, 3.159], [5.518, 0.374, 3.593], [2.982, 7.554, 10.133], [5.451, 4.45, 7.127], [2.782, 4.814, 9.325], [0.2, 1.776, 9.124], [6.863, 3.62, 9.519], [0.438, 9.682, 9.858], [5.529, 7.594, 0.399], [0.356, 9.748, 4.511], [7.745, 10.512, 0.392], [6.898, 4.206, 1.429], [8.068, 6.836, 1.649], [0.689, 6.645, 10.824], [9.009, 10.476, 8.94], [10.038, 5.144, 2.034], [4.942, 2.385, 1.893], [6.357, 9.38, 2.154], [1.659, 4.722, 4.393], [4.644, 4.931, 3.534], [3.004, 9.84, 5.62], [2.887, 1.015, 7.525], [2.324, 9.276, 8.174], [4.639, 7.57, 3.49], [7.582, 1.77, 2.289], [1.793, 0.572, 3.992], [10.469, 2.576, 2.524], [6.81, 8.927, 9.473], [3.973, 2.149, 4.771], [9.316, 8.5, 10.91], [9.871, 5.193, 5.37], [5.899, 1.318, 10.625], [8.753, 4.451, 7.653], [1.787, 7.941, 4.348], [7.284, 6.89, 6.998], [7.872, 6.511, 9.77], [10.092, 7.513, 3.677], [0.116, 2.328, 5.191], [1.514, 3.878, 0.429], [4.56, 10.323, 9.358], [2.828, 3.71, 6.761], [10.61, 7.697, 6.262], [4.02, 6.467, 5.838], [10.822, 10.871, 7.06], [2.222, 0.968, 10.214], [8.816, 0.777, 4.649], [10.224, 6.927, 8.729], [1.698, 6.461, 7.61], [0.299, 4.101, 8.413], [6.712, 2.27, 5.486], [4.458, 5.05, 0.609], [8.237, 3.933, 3.674], [2.197, 5.856, 2.163], [3.988, 2.573, 9.733], [7.043, 6.462, 4.222], [10.392, 10.79, 1.919], [5.703, 0.414, 7.041], [6.015, 9.265, 4.977], [9.142, 1.815, 10.831], [9.37, 4.362, 10.659], [5.025, 8.435, 7.41], [5.073, 6.237, 8.816], [2.267, 2.716, 2.9]], "Si": [[0.151, 8.112, 4.778], [2.096, 9.77, 4.309], [9.301, 0.169, 7.435]], "Y": [[8.944, 3.106, 5.615], [6.817, 0.175, 9.076], [4.737, 2.444, 6.836], [6.068, 3.229, 3.565], [8.519, 8.208, 8.252], [5.856, 6.162, 2.083]]}}, "structure_relaxed_by_dft": {"cubic_cell_side_angstrom": 10.854, "positions_angstrom": {"Al": [[3.99, 0.801, 10.321], [4.992, 9.275, 3.387]], "Hf": [[8.825, 5.918, 3.624], [3.091, 6.157, 3.988], [9.789, 10.575, 0.052], [7.331, 8.432, 0.55], [9.539, 6.325, 0.141], [3.524, 1.086, 2.879], [0.961, 4.128, 2.427], [3.569, 5.408, 7.546], [3.974, 10.062, 7.168], [6.905, 5.266, 8.326], [1.315, 0.126, 8.463], [2.056, 2.777, 5.09], [2.589, 5.748, 0.207], [1.193, 7.806, 9.089], [9.411, 3.041, 9.084], [10.643, 5.638, 7.151], [4.847, 8.093, 9.439], [6.917, 0.229, 5.227], [1.855, 2.989, 9.538], [10.556, 0.815, 3.671], [5.472, 3.398, 0.081], [6.249, 0.479, 1.558], [5.804, 7.307, 5.608], [8.728, 3.202, 1.51]], "O": [[8.644, 1.692, 7.532], [8.124, 10.072, 6.643], [4.126, 0.179, 1.128], [3.216, 9.77, 3.064], [5.448, 0.331, 3.571], [2.973, 7.507, 10.05], [5.456, 4.461, 7.05], [2.724, 4.808, 9.289], [0.151, 1.721, 9.143], [6.872, 3.566, 9.431], [0.452, 9.617, 9.763], [5.495, 7.569, 0.397], [0.357, 9.722, 4.512], [7.729, 10.458, 0.395], [6.855, 4.195, 1.407], [8.021, 6.795, 1.657], [0.702, 6.633, 10.776], [8.995, 10.408, 8.872], [10.0, 5.145, 2.027], [4.906, 2.378, 1.869], [6.308, 9.305, 2.144], [1.666, 4.654, 4.426], [4.572, 4.907, 3.509], [3.121, 9.665, 5.508], [2.862, 0.989, 7.374], [2.32, 9.219, 8.075], [4.571, 7.538, 3.501], [7.519, 1.762, 2.31], [1.825, 0.59, 4.102], [10.392, 2.58, 2.53], [6.797, 8.89, 9.398], [4.006, 2.169, 4.736], [9.309, 8.465, 0.018], [9.828, 5.202, 5.31], [5.869, 1.313, 10.561], [8.731, 4.449, 7.599], [1.705, 7.86, 4.377], [7.258, 6.85, 6.947], [7.823, 6.506, 9.735], [9.916, 7.575, 3.724], [0.101, 2.336, 5.168], [1.504, 3.855, 0.462], [4.54, 10.272, 9.279], [2.837, 3.658, 6.78], [10.479, 7.717, 6.322], [3.963, 6.422, 5.83], [10.783, 0.007, 6.974], [2.231, 0.969, 10.112], [8.786, 0.758, 4.609], [10.17, 6.836, 8.727], [1.678, 6.405, 7.533], [0.293, 4.02, 8.349], [6.696, 2.252, 5.448], [4.433, 5.031, 0.606], [8.194, 3.924, 3.635], [2.151, 5.841, 2.182], [3.978, 2.581, 9.625], [6.952, 6.375, 4.192], [10.43, 10.783, 1.885], [5.708, 0.395, 6.984], [6.013, 9.194, 4.938], [9.02, 1.801, 10.77], [9.328, 4.339, 10.611], [5.009, 8.353, 7.366], [5.061, 6.175, 8.808], [2.224, 2.663, 2.905]], "Si": [[0.085, 8.104, 4.817], [2.083, 9.692, 4.29], [9.261, 0.175, 7.365]], "Y": [[8.887, 3.107, 5.57], [6.821, 0.194, 9.017], [4.771, 2.439, 6.823], [6.009, 3.239, 3.56], [8.518, 8.171, 8.159], [5.792, 6.154, 2.085]]}}, "run_times": ["melt and quench on the learned potential PET-MAD-S 1.6 (with VASP's single points, to correct its pressure), 6 runs (99 to 101 atoms): 5,956 to 7,505 s each on 4 vCPUs (AMD EPYC).", "r²SCAN+rVV10 relaxation in VASP, 6 runs (99 to 101 atoms): 261 to 646 s each on 16 vCPUs (AMD EPYC, Intel Xeon).", "r²SCAN response to a field in VASP, 4 runs (99 to 101 atoms): 1,023 to 3,679 s each on 16 vCPUs (AMD EPYC, Intel Xeon).", "r²SCAN+rVV10 force constants in VASP, 4 runs (99 to 101 atoms): 654 to 1,252 s each on 16 vCPUs (AMD EPYC, Intel Xeon).", "r²SCAN+rVV10 elastic constants in VASP, 6 runs (99 to 101 atoms): 971 to 1,570 s each on 16 vCPUs (AMD EPYC, Intel Xeon).", "HSE06 levels in VASP, 4 runs (99 to 101 atoms): 232 to 386 s each on 16 vCPUs (AMD EPYC, Intel Xeon).", "r²SCAN optical spectrum in VASP, 4 runs (99 to 101 atoms): 630 to 951 s each on 16 vCPUs (AMD EPYC, Intel Xeon)."]}